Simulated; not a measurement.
{"material": "anatase TiO₂ with 1 Be for Ti and 2 interstitial H in 8 formula units, in the lowest arrangement found, stress-free", "wanted": "its permittivity, soft modes and gap, as a capacitor's dielectric", "series": ["anatase TiO₂ with 1 Be for Ti in 8 formula units, made neutral, in the lowest arrangement found, stress-free: what makes it neutral changes", "anatase TiO₂ with 1 M for Ti and 2 interstitial H in 8 formula units, in the lowest arrangement found, stress-free: M changes", "anatase TiO₂ with n times 1 Be for Ti and 2 interstitial H, in the lowest arrangement found, stress-free: the share changes"], "method": "Plane-wave PAW DFT in VASP 6.6.1 (a patched build, r10), at 0 K and without spin, in a neutral periodic cell, Ti₇BeH₂O₁₆. It has a cutoff of 600 eV, mostly the GW potentials, a correction for Pulay stress, and 8 k-points, moved a quarter of a step off Γ. The learned potential PET-MAD relaxed all 78 distinct arrangements of the added and missing atoms. It then searched for distortions from 222 shaken starts, and PBEsol relaxed its lowest 6 minima and went on from the lowest. The arrangements had two searches, of which the second and longer favoured symmetric ones, and replaced the first only if PBEsol put it 3 meV per formula unit lower. Each functional relaxed the atoms and the lattice itself, and went on downhill wherever a vibration at Γ was unstable, alone or with a strain, whose stiffness was taken from the learned potential. So only distortions with this cell's period were tried. Force constants are by central differences: along all 75 directions in PBEsol, and along the soft and polar ones (17 in r²SCAN+rVV10 and 18 in the LDA) in the others, with PBEsol's between the rest. Optical permittivities and Born charges are by perturbation theory, which VASP doesn't have for meta-GGAs. So each permittivity that is labelled r²SCAN+rVV10 has that functional's structure and forces, but PBEsol's optical part and Born charges on that structure. For fields of 1 MV/cm, the atoms are relaxed at fixed strain under the field's forces on their zero-field Born charges, with the symmetry that the field leaves. Gaps are on a finer mesh through Γ. A hybrid's is for the r²SCAN+rVV10 structure, as PBEsol's gap there plus the hybrid's change from it on a coarse mesh. The dielectric-dependent hybrid is PBE0 with its share of exact exchange set to 1 over PBEsol's mean optical permittivity there.", "definitions": "Permittivities are relative and at fixed strain, for one domain with classical ions at 0 K, and have no part from moving walls, hopping defects or carriers. a, b and c are the conventional axes of the ideal anatase structure, as this cell deforms them. Where it shears them, values along a, b and c are along the three perpendicular directions that lie nearest to them. A mean is a third of the trace. A numerical range is for every force constant being 0.1 eV/Å² stiffer or softer, and a permittivity is given as over a value where a direction that carries a dipole is too flat to resolve. The permittivity between two fields is the change in electric displacement over the change in field, each applied to the relaxed cell. An axis's soft mode is the lowest transverse vibration that gives at least a tenth of the ions' permittivity along it, or else the one that gives most. Where several give about a tenth, a slight change in the forces can change which that is. A negative frequency is an imaginary one. A polar distortion is one that allows a polarisation which the ions on their ideal sites wouldn't, and may be only a dopant's off-centring. Shifts are from the nearest ideal sites, less the anions' mean shift. Their polarisation has no part from the electrons, and includes that of the atoms that move around a dopant or vacancy, which isn't ferroelectricity. Space groups hold within 0.012 Å, and coordinations are Hoppe's effective ones. A cell's framework is the bonds of the cations on Ti's sites, up to 1.3 times each one's mean length. The cell counts as its phase while it keeps most of the ideal framework's bonds, gains few others, and keeps roughly its shape, so it may be tilted, distorted, or rebuilt around a dopant.", "known_errors": ["Against measurements, where the first method is judged by marks that were set beforehand. In these checks alone, a cell with any polar distortion counts as having a 1/ε of 0, since none of the measured crystals is ferroelectric.", "1/ε of rutile, anatase, SnO₂ and GeO₂ at room temperature, in r²SCAN+rVV10, PBEsol and the LDA: 7 values are off by a mean 27%, 31% and 21%, or with signs −23%, −31% and −19% (mark 20%). That misses.", "1/ε of rutile, titanates and BaZrO₃ under 50 K, in r²SCAN+rVV10, PBEsol and the LDA: 6 values are off by a mean 32%, 49% and 31%, or with signs −27%, −49% and −2.7% (mark 20%). That misses.", "1/ε between undoped oxides or their axes, in r²SCAN+rVV10, PBEsol and the LDA: 20 changes are off by 23%, 24% and 26% of their mean size (mark 50%); the sign is right in 20, 20 and 20 of 20 (mark 80%). That passes. Scored again afterwards, with each polar cell's own permittivity: 20 changes are off by 24%, 26% and 26% of their mean size; the sign is right in 20, 19 and 20 of 20.", "1/ε with doping or alloying, in rutile, perovskites and MgO, where Al in rutile has only a sign, in r²SCAN+rVV10, PBEsol and the LDA: 7 changes are off by 132%, 122% and 136% of their mean size (mark 50%); the sign is right in 8, 5 and 7 of 10 (mark 80%). That misses. Scored again afterwards, with each polar cell's own permittivity: 7 changes are off by 62%, 72% and 63% of their mean size; the sign is right in 8, 6 and 7 of 10.", "SrTiO₃'s permittivity between ±1 MV/cm at room temperature, from a fit that is probably extrapolated, and which of two directions in rutile a field lowers more, in r²SCAN+rVV10, PBEsol and the LDA: 1 value is off by 39%, 54% and 17%, or with signs 39%, 54% and 17% (mark 30%); the sign is right in 1, 1 and 1 of 1 (mark 100%). That misses.", "Undoped oxides' soft modes at room temperature, in r²SCAN+rVV10, PBEsol and the LDA: 11 values are off by a mean 17%, 27% and 15%, or with signs −14%, −27% and −9% (mark 15%). That misses.", "Undoped oxides' lattice constants at room temperature, in r²SCAN+rVV10, PBEsol and the LDA: 12 values are off by a mean 0.2%, 0.3% and 1.2%, or with signs −0.2%, −0.3% and −1.2% (mark 0.5%). That passes.", "Undoped oxides' optical permittivity, which for the first method is PBEsol's on its structure, in r²SCAN+rVV10, PBEsol and the LDA: 7 values are off by a mean 15%, 16% and 15%, or with signs 15%, 16% and 15% (mark 10%). That misses.", "Undoped oxides' gaps, mostly optical ones, in HSE06, the dielectric-dependent hybrid, r²SCAN+rVV10, PBEsol and the LDA: 18 values are off by a mean 8%, 6%, 29%, 42% and 40%, or with signs −2.6%, 3.0%, −29%, −42% and −40% (mark 10%); 11 changes are off by 38%, 20%, 38%, 48% and 43% of their mean size (mark 50%); the sign is right in 10, 11, 10, 9 and 10 of 11 (mark 80%). That passes.", "A ferroelectric cell's permittivity is that of one frozen domain. So a dopant or strain that makes it more polar can lower it here, and yet raise it at room temperature, by bringing the Curie point nearer. No such permittivity has a check against measurements.", "A finer k-mesh moved a soft mode's force constant by up to 0.1 eV/Å² in rutile, anatase and SrTiO₃, which is about 3% of a permittivity of 100, and 30% of one of 1,000. Equivalent axes can differ by as much. Four cases were repeated whole on finer meshes, which moved their gaps by under 1%.", "In the first 63 repeats in Quantum ESPRESSO, with other potentials, PBEsol's 1/ε differed by a median 3%. Soft crystals differed more: KTaO₃'s permittivity was about 330 here and 2,500 there, and BaO's 109 and 75.", "A doped cell is one arrangement, and not an average over them. So the arrangement, and the cell's shape, can decide the sign of a change, and of a trend with the share.", "The learned potential slightly favours polar forms. Of the first 135 cells that were searched again from another seed, two ended lower, by 1 and 4 meV per formula unit. "], "static_permittivity_along_a_b_c": {"r²SCAN+rVV10": [36.3, 45.0, 23.3], "PBEsol": [37.0, 50.0, 24.3], "LDA": [33.6, 42.0, 22.7]}, "mean_static_permittivity": {"r²SCAN+rVV10": 34.9, "PBEsol": 37.1, "LDA": 32.8}, "optical_permittivity_along_a_b_c": {"PBEsol on the r²SCAN+rVV10 structure": [6.37, 5.87, 5.58], "PBEsol": [6.37, 5.86, 5.58], "LDA": [6.44, 5.95, 5.62]}, "along b (the most polarisable axis in PBEsol)": {"static_permittivity's_numerical_range": {"r²SCAN+rVV10": [44.1, 46.0], "PBEsol": [48.8, 51.4], "LDA": [41.1, 43.0]}, "permittivity_between_fields_of_±1_MV_per_cm": {"r²SCAN+rVV10": 44.9, "PBEsol": 49.8, "LDA": 41.9}, "polarisation_gained_in_each_field_uC_per_cm2": {"r²SCAN+rVV10": [3.95, 3.82], "PBEsol": [4.38, 4.26], "LDA": [3.63, 3.61]}, "energy_stored_in_each_field_J_per_cm3": {"r²SCAN+rVV10": [1.97, 1.9], "PBEsol": [2.18, 2.12], "LDA": [1.81, 1.79]}}, "soft_mode_along_a_b_c_per_cm": {"r²SCAN+rVV10": [240, 231, 280], "PBEsol": [232, 146, 277], "LDA": [242, 229, 287]}, "its_share_of_the_ions'_permittivity": {"r²SCAN+rVV10": [0.13, 0.24, 0.19], "PBEsol": [0.11, 0.11, 0.18], "LDA": [0.12, 0.25, 0.17]}, "the_cell's_lowest_and_highest_optical_vibration_per_cm": {"PBEsol": [68, 3218]}, "gap_eV": {"r²SCAN+rVV10": 2.74, "PBEsol": 2.34, "LDA": 2.34, "HSE06": 3.91, "dielectric-dependent hybrid": 3.88}, "dielectric-dependent_hybrid's_share_of_exact_exchange": 0.168, "space_group": {"r²SCAN+rVV10": "P1, whose arrangement is itself polar", "PBEsol": "P1, whose arrangement is itself polar", "LDA": "P1, whose arrangement is itself polar"}, "a_b_c_A": {"r²SCAN+rVV10": [3.659, 3.825, 9.622], "PBEsol": [3.648, 3.821, 9.668], "LDA": [3.615, 3.776, 9.588]}, "angles_deg": {"r²SCAN+rVV10": [88.2, 90.0, 90.1], "PBEsol": [88.1, 90.1, 90.3], "LDA": [88.1, 90.0, 90.3]}, "volume_per_formula_unit_A3": {"r²SCAN+rVV10": 33.65, "PBEsol": 33.67, "LDA": 32.7}, "mean_polar_shift_of_Ti_along_a_b_c_A": {"r²SCAN+rVV10": [0.052, -0.003, 0.056], "PBEsol": [0.053, -0.004, 0.055], "LDA": [0.049, -0.001, 0.051]}, "polarisation_of_the_ions'_shifts_by_formal_charges_uC_per_cm2": {"r²SCAN+rVV10": 13.8, "PBEsol": 13.5, "LDA": 12.8}, "what_explains_them_in_r²SCAN+rVV10": {"by_element": {"Ti": {"mean_bond_A": 1.936, "shortest_bond_A": 1.834, "coordination": 5.6, "largest_shift_A": 0.24, "mean_PBEsol_born_charge_along_a_b_c_e": [6.3, 5.82, 5.31]}, "Be": {"mean_bond_A": 1.658, "shortest_bond_A": 1.584, "coordination": 3.7, "largest_shift_A": 0.7, "mean_PBEsol_born_charge_along_a_b_c_e": [2.56, 2.09, 2.37]}, "O": {"largest_shift_A": 0.5, "mean_PBEsol_born_charge_along_a_b_c_e": [-3.01, -2.74, -2.53]}, "H": {"mean_bond_A": 0.98, "shortest_bond_A": 0.979, "coordination": 1.0, "largest_shift_A": 0.54, "mean_PBEsol_born_charge_along_a_b_c_e": [0.79, 0.51, 0.47]}}, "framework's_bonds": {"ideal": 48, "lost": 2, "new": 0}, "valence_edge": {"over_the_mean_potential_at_the_oxygen_cores_eV": 122.29, "elements'_shares": {"O": 0.96}}, "conduction_edge": {"over_the_mean_potential_at_the_oxygen_cores_eV": 125.03, "elements'_shares": {"Ti": 0.97}}}, "changes": {"from": "anatase TiO₂, stress-free", "1000 over the mean static permittivity": {"r²SCAN+rVV10": 7.7, "PBEsol": 7.6, "LDA": 8.1, "methods_agree_on_the_sign": "yes"}, "the permittivity between fields of ±1 MV/cm along the most polarisable axis": {"r²SCAN+rVV10": -12.4, "PBEsol": -12.8, "LDA": -11.2, "methods_agree_on_the_sign": "yes"}, "the gap, in eV": {"r²SCAN+rVV10": 0.19, "PBEsol": 0.2, "LDA": 0.23, "HSE06": 0.22, "dielectric-dependent hybrid": 0.38, "methods_agree_on_the_sign": "yes"}}, "r²SCAN+rVV10_structure": {"cell_A": [[3.655, 3.82, 0.061], [3.663, -3.829, -0.058], [-0.003, -0.149, -9.621]], "fractional_positions": {"Ti": "0.0065 0.5113 0.4935; 0.4951 0.0200 0.4894; 0.2735 0.2954 0.2496; 0.0061 0.9950 0.9930; 0.2560 0.7591 0.7517; 0.7540 0.2513 0.7517; 0.5149 0.5046 0.9934", "Be": "0.8155 0.6824 0.2045", "O": "0.9963 0.5086 0.2940; 0.0142 0.4964 0.7085; 0.9981 0.9949 0.7964; 0.4725 0.0291 0.2980; 0.2457 0.2606 0.0488; 0.2950 0.3181 0.4640; 0.4911 0.0198 0.7044; 0.9471 0.9967 0.2153; 0.2059 0.8001 0.5400; 0.2914 0.7721 0.9550; 0.5148 0.5120 0.7901; 0.7868 0.2198 0.5391; 0.8167 0.6972 0.0340; 0.6854 0.7007 0.4840; 0.7374 0.2200 0.9550; 0.5238 0.5309 0.2035", "H": "0.5511 0.5687 0.4715; 0.7951 0.0852 0.2376"}}, "run_times": ["a search with the learned potential PET-MAD (26 atoms): 241 s on 16 vCPUs (AMD EPYC).", "a search with the learned potential PET-MAD (26 atoms): 211 s on 32 vCPUs (AMD EPYC).", "PBEsol relaxation in VASP, 7 runs (26 atoms): 159 to 734 s each on 16 vCPUs (AMD EPYC, Intel Xeon).", "PBEsol forces on displaced atoms in VASP, 7 runs (26 atoms): 613 to 1,181 s each on 16 vCPUs (AMD EPYC, Intel Xeon).", "r²SCAN+rVV10 relaxation in VASP (26 atoms): 1,112 s on 16 vCPUs (AMD EPYC).", "PBEsol permittivity and Born charges by perturbation theory in VASP, 2 runs (26 atoms): 567 to 571 s each on 16 vCPUs (AMD EPYC).", "r²SCAN+rVV10 forces on displaced atoms in VASP, 5 runs (26 atoms): 522 to 872 s each on 16 vCPUs (AMD EPYC, Intel Xeon).", "r²SCAN+rVV10 relaxation under constant forces in VASP, 2 runs (26 atoms): 512 to 1,083 s each on 16 vCPUs (AMD EPYC).", "r²SCAN+rVV10 levels on a fine mesh in VASP (26 atoms): 506 s on 16 vCPUs (AMD EPYC).", "PBEsol relaxation under constant forces in VASP, 2 runs (26 atoms): 151 to 170 s each on 16 vCPUs (AMD EPYC).", "PBEsol levels on a fine mesh in VASP, 2 runs (26 atoms): 251 to 304 s each on 16 vCPUs (AMD EPYC).", "LDA relaxation in VASP (26 atoms): 145 s on 16 vCPUs (AMD EPYC).", "LDA forces on displaced atoms in VASP, 4 runs (26 atoms): 102 to 580 s each on 16 vCPUs (AMD EPYC, Intel Xeon).", "LDA permittivity and Born charges by perturbation theory in VASP (26 atoms): 480 s on 16 vCPUs (AMD EPYC).", "LDA relaxation under constant forces in VASP, 2 runs (26 atoms): 132 to 217 s each on 16 vCPUs (AMD EPYC, Intel Xeon).", "LDA levels on a fine mesh in VASP (26 atoms): 227 s on 16 vCPUs (Intel Xeon).", "HSE06 single point in VASP (26 atoms): 970 s on 32 vCPUs (AMD EPYC).", "dielectric-dependent hybrid single point in VASP (26 atoms): 428 s on 32 vCPUs (Intel Xeon)."]}